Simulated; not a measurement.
{"formula": "Ho6Zn23", "space_group": "Fm-3m", "property": "optical response and colour of a metal", "method": {"name": "r²SCAN", "program": "our DFT code", "known_error": "In our tests on 21 metals, its reflectance near 633 nm missed the measured one by 4 percentage points in the median, but by 19 to 28 in copper, TiN and AuAl₂, and in an earlier test by 38 in VN."}, "notes": ["The spectrum is that of independent particles, without local fields or spin–orbit coupling. The free electrons' damping isn't calculated, but taken as 0.1 eV. The transitions between bands are smeared by 0.1 eV, and their lifetimes, which would smooth peaks and dips, are left out.", "A reflectance is a flat surface's at normal incidence, and the colour is that of its mirror reflection in daylight. They and ε are means over polarisations. The film is free-standing and has that mean ε, and the sunlight is AM1.5G. The sphere is far smaller than the wavelength, and a value for a range is a mean over photon energy. The dip is the lowest clear local minimum from 390 to 750 nm, and its place is only rough.", "The 4f electrons of Ho are held in the core, so every transition from or to them is missing.", "The lowest plasmon is taken as the first energy at which ε₁ rises through zero with an ε₂ under 2, or under 5 if that zero is sharp. The strongest peak of energy loss can lie far higher. Over 8 eV ε₁ often grazes zero, so the plasmon can be many eV wide, and another zero could have counted. Its energy hasn't been tested against measurement.", "The remaining notes are on the crystal's structure and ground state.", "Ho is calculated as trivalent, with its 4f electrons held in the core, so their moment and levels are left out. Its PAW file is pslibrary's, regenerated with an added f projector that was set by agreement with VASP."], "values": {"unscreened_plasma_energy_of_free_electrons_eV": 3.33, "lowest_plasmon_eV": 12.94, "interband_onset_eV": null, "reflectance_percent": {"450 nm": 58, "550 nm": 59, "633 nm": 61, "650 nm": 61}, "permittivity_at_633_nm": {"ε1": -4.3, "ε2": 25}, "dip_in_reflectance": {"wavelength_nm": 480, "reflectance_percent": 56}, "interband_ε2": {"0.5 eV": 54, "0.75 eV": 46, "1 eV": 44, "1.25 eV": 43, "1.5 eV": 40, "2 eV": 24, "3 eV": 18, "5 eV": 5.8}, "plasmonic_quality_−ε1/ε2_at_633_nm": 0.17, "colour_CIELAB": {"L*": 81, "a*": 0, "b*": 1, "C*": 1}, "sunlight_absorbed_by_an_opaque_piece_percent": 37, "daylight_through_a_10_nm_film_percent": 18, "absorption_of_a_small_sphere_in_water_um2_per_um3": {"400 to 700 nm": 12, "700 to 1350 nm": 3.6}, "mean_interband_ε2_from_800_to_2500_nm": 45}, "structure": {"cell": {"a": 12.497}, "sites": [["Ho", "24e", 0.293, 0, 0], ["Zn", "4a", 0, 0, 0], ["Zn", "24d", 0, 0.25, 0.25], ["Zn", "32f", 0.1233, 0.1233, 0.1233], ["Zn", "32f", 0.3281, 0.3281, 0.3281]], "relaxed_in": "r²SCAN", "starting_structure": "a calculated one from the Materials Project"}, "ground_state": {"method": "r²SCAN", "program": "our DFT code", "energy_above_hull_meV_per_atom": 17, "magnetic_order_without_4f_moments": "none"}, "notes_on_the_results": {"notes": ["The mean ε₁ first rises through zero at 0.69 eV, but with an ε₂ of 49 that is too damped to count as a plasmon. The lowest zero that is sharp, or has little loss, is the plasmon at 12.94 eV.", "The mean ε₂ of the transitions between bands is already over 1 at 0.3 eV, the lowest energy that is looked at, so no onset is given. A clear window, in which it stays under 1 just above the plasmon, is looked for only where the plasmon lies under 5 eV.", "The absorption of a small sphere of it in water has no strong, clear peak between 0.5 and 5 eV, but rises to 74 μm² per μm³ by 5 eV. The sphere's plasmon needs ε₁ near −3.5 and a small ε₂."]}, "run_times": {"this_property": ["Our DFT code, r²SCAN single point with independent-particle optics (29 atoms, 5×5×5 k-mesh, 346 bands, k·p interpolation between the k-points): 2.8 min on 4 vCPUs (AMD EPYC)."]}}